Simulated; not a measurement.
{"material": "amorphous Si₉₃Al₇ oxide", "family": "silicate glasses and oxynitrides", "design": {"base": "Si", "second": "Al", "second_percent": 7, "third": null, "third_percent": 0, "fourth": null, "fourth_percent": 0, "nitrogen": 0}, "nominal_atomic_percent": {"Al": 2.36, "O": 66.27, "Si": 31.37}, "method": "One cell of this glass, which learned potentials quenched from the melt and DFT then relaxed. One cell's values scatter about the glass's. Springs kept the hot anions from pairing. So fast a quench leaves more disorder than a real glass has, and the composition may really crystallise or unmix. VASP then calculated the cells in r²SCAN+rVV10 at one k-point, without spin. A cell counts as relaxed if no force is over 0.15 eV/Å. A learned potential proposes how the ions follow a strain or a field, and directions in which it slides are pinned. That can leave one cell's modulus a fifth too high. The moduli are Voigt's averages, an upper bound. Neighbours are counted within 1.32 times the cation's usual distance to its three nearest anions, and their means are over the cations. The mean bond length averages each kind of bond's median. The formation energy is from the elements' crystals and molecules, whose runs had their own cutoff and k-meshes, with no correction. The electrons' responses are plain r²SCAN's. The spectrum is of independent electrons on a finer mesh, with the empty bands raised by HSE06's shift. Tauc's line is fitted where α is 30,000 to 200,000 per cm, and no gap is given where it ends well below the cells' lowest transitions. The index is at 633 nm, from ε∞ in a finite field, with that spectrum's dispersion.", "check_against_measurements": {"summary": "Against measurements on dense films and bulk glasses of oxides and oxynitrides, this method's mean error, and its root-mean-square error in a change, were: density 1% low and 5% (45 cases); Young's modulus 18% low and 21% (29 cases); index 1% high and 3% (34 cases); dielectric constant κ 3% low and 37% (76 cases); Tauc gap 13% low and 23% (31 cases, and 1 with no value). Over amorphous materials of all sorts, they were 1% high and 2% for 50 bond lengths, and 1% high and 13% for 53 coordination numbers. No formation energy or thermal conductivity was compared.", "properties": {"density": {"bar": "met", "least_change_taken_as_resolved": "12%"}, "Young's modulus": {"bar": "missed, with an error in a change of 21% (23% among films), against a bar of 11% and 64% for predicting no change", "least_change_taken_as_resolved": "26%"}, "refractive index": {"bar": "missed, with an error in a change of 4.1% among films, against a bar of 3.5% and 19% for predicting no change", "least_change_taken_as_resolved": "7%"}, "dielectric constant κ": {"bar": "missed, with an error in a change of 37% (45% among films), against a bar of 15% and 90% for predicting no change", "least_change_taken_as_resolved": "45%"}, "Tauc gap": {"bar": "missed, with an error in a change of 23%, against a bar of 9% and 39% for predicting no change", "least_change_taken_as_resolved": "26%"}, "mean bond length": {"bar": "missed, with an error in a change of 2.7% among films, against a bar of 2% and 22% for predicting no change", "least_change_taken_as_resolved": "4%"}, "mean coordination number": {"bar": "missed, with an error in a change of 13% (15% among films), against a bar of 10% and 69% for predicting no change", "least_change_taken_as_resolved": "17%"}}}, "atoms_in_the_cell": {"Al": 4, "O": 66, "Si": 30}, "density_g_per_cm3": 2.3, "youngs_modulus_gpa": 65.027, "mean_coordination": 3.971, "mean_bond_length_angstrom": 1.632, "formation_energy_ev_per_atom": -2.974, "static_dielectric_constant": 3.992, "refractive_index": 1.483, "tauc_gap_ev": 7.259, "bulk_modulus_gpa": 38.295, "shear_modulus_gpa": 26.716, "electronic_dielectric_constant": 2.176, "hse06_gap_between_levels_at_gamma_ev": 6.646, "failures": [], "structure_from_the_learned_potential": {"cubic_cell_side_angstrom": 11.344, "positions_angstrom": {"Al": [[4.013, 3.987, 8.518], [10.099, 3.198, 4.719], [9.959, 4.917, 9.835], [7.621, 8.755, 9.136]], "O": [[8.892, 8.383, 7.673], [0.318, 8.13, 7.693], [8.938, 8.802, 4.787], [8.39, 8.964, 2.082], [5.132, 0.619, 6.053], [2.501, 6.245, 6.29], [3.71, 2.657, 9.597], [4.106, 3.671, 6.846], [8.074, 4.726, 9.806], [8.17, 6.385, 0.627], [1.657, 6.237, 11.214], [10.295, 0.676, 7.84], [8.133, 9.424, 10.645], [4.355, 0.003, 3.642], [7.057, 7.145, 9.593], [3.513, 4.59, 0.756], [5.893, 3.494, 9.047], [1.447, 8.536, 1.283], [10.649, 3.446, 9.368], [3.106, 10.311, 5.741], [10.996, 10.831, 10.069], [6.589, 1.47, 4.058], [10.193, 2.89, 6.379], [10.094, 8.118, 0.358], [1.045, 1.523, 9.231], [1.279, 10.448, 8.09], [2.04, 3.862, 5.244], [10.711, 4.432, 3.841], [9.072, 2.21, 3.827], [9.666, 10.805, 0.913], [2.71, 1.463, 6.495], [1.465, 8.605, 10.018], [1.953, 10.236, 3.316], [1.172, 6.208, 4.087], [5.88, 5.363, 11.258], [7.238, 7.164, 5.93], [4.15, 2.475, 4.495], [5.515, 8.959, 1.51], [3.642, 7.911, 0.016], [10.891, 1.758, 0.046], [2.951, 8.162, 7.94], [10.415, 5.381, 0.062], [3.667, 5.488, 3.979], [1.43, 3.59, 10.922], [5.714, 6.864, 3.067], [4.021, 8.738, 3.758], [10.425, 6.509, 2.371], [4.994, 9.928, 10.427], [5.001, 6.631, 6.943], [5.471, 2.81, 0.256], [3.441, 5.6, 8.728], [8.364, 1.005, 6.061], [5.536, 4.372, 2.405], [10.144, 6.269, 8.824], [6.569, 9.933, 8.4], [3.323, 10.33, 1.046], [6.557, 9.245, 3.89], [5.836, 0.902, 9.702], [1.15, 4.753, 1.949], [0.873, 11.162, 1.123], [7.123, 4.922, 7.304], [9.929, 6.822, 6.194], [8.482, 11.058, 3.706], [8.271, 2.602, 8.15], [4.077, 11.011, 8.185], [6.051, 5.071, 4.95]], "Si": [[5.192, 2.31, 10.085], [3.468, 6.667, 7.513], [5.404, 10.764, 9.117], [7.237, 6.023, 10.704], [7.388, 3.889, 8.502], [5.097, 1.155, 4.513], [0.179, 5.501, 3.013], [10.299, 7.329, 7.704], [5.445, 8.444, 3.043], [1.559, 8.861, 8.432], [9.03, 9.341, 0.612], [0.352, 2.61, 10.241], [3.7, 0.156, 6.698], [10.932, 0.149, 0.215], [8.667, 7.834, 6.016], [2.34, 5.455, 4.902], [6.293, 5.911, 6.309], [5.222, 5.422, 3.599], [3.344, 10.162, 4.142], [5.085, 4.291, 0.856], [0.241, 0.202, 8.735], [8.113, 9.517, 3.568], [2.027, 7.787, 11.293], [3.221, 2.864, 5.784], [8.118, 1.093, 4.44], [1.917, 4.783, 0.536], [9.799, 6.605, 0.878], [9.313, 1.779, 7.147], [1.862, 10.054, 1.705], [4.394, 9.294, 0.403]]}}, "structure_relaxed_by_dft": {"cubic_cell_side_angstrom": 11.315, "positions_angstrom": {"Al": [[4.002, 3.972, 8.502], [10.077, 3.209, 4.7], [9.927, 4.896, 9.822], [7.586, 8.725, 9.096]], "O": [[8.872, 8.364, 7.652], [0.333, 8.095, 7.697], [8.948, 8.786, 4.772], [8.376, 8.927, 2.077], [5.107, 0.626, 6.047], [2.501, 6.227, 6.287], [3.689, 2.634, 9.565], [4.084, 3.668, 6.828], [8.049, 4.704, 9.796], [8.141, 6.382, 0.628], [1.646, 6.217, 11.159], [10.272, 0.673, 7.807], [8.08, 9.393, 10.61], [4.338, 11.308, 3.637], [7.028, 7.117, 9.548], [3.5, 4.58, 0.766], [5.868, 3.48, 9.021], [1.441, 8.492, 1.292], [10.631, 3.442, 9.326], [3.091, 10.275, 5.737], [10.968, 10.796, 10.031], [6.568, 1.467, 4.039], [10.163, 2.896, 6.357], [10.067, 8.106, 0.324], [1.056, 1.516, 9.206], [1.285, 10.426, 8.05], [2.016, 3.858, 5.219], [10.656, 4.457, 3.827], [9.051, 2.227, 3.807], [9.617, 10.787, 0.895], [2.685, 1.462, 6.476], [1.493, 8.61, 10.001], [1.933, 10.201, 3.317], [1.165, 6.222, 4.088], [5.856, 5.346, 11.229], [7.24, 7.137, 5.895], [4.128, 2.473, 4.475], [5.519, 8.942, 1.517], [3.649, 7.868, 0.037], [10.856, 1.754, 0.036], [2.968, 8.155, 7.919], [10.383, 5.36, 0.077], [3.659, 5.481, 3.969], [1.428, 3.576, 10.904], [5.721, 6.839, 3.067], [4.013, 8.702, 3.754], [10.399, 6.54, 2.365], [4.987, 9.886, 10.396], [5.005, 6.623, 6.928], [5.45, 2.791, 0.257], [3.447, 5.589, 8.721], [8.339, 1.003, 6.034], [5.529, 4.346, 2.405], [10.094, 6.256, 8.823], [6.538, 9.894, 8.345], [3.311, 10.288, 1.046], [6.553, 9.225, 3.901], [5.828, 0.888, 9.668], [1.144, 4.768, 1.954], [0.859, 11.12, 1.117], [7.119, 4.915, 7.297], [9.919, 6.794, 6.185], [8.475, 11.038, 3.681], [8.245, 2.586, 8.133], [4.044, 10.981, 8.179], [6.037, 5.034, 4.948]], "Si": [[5.171, 2.289, 10.057], [3.474, 6.653, 7.503], [5.386, 10.724, 9.085], [7.21, 6.008, 10.676], [7.366, 3.874, 8.488], [5.078, 1.154, 4.5], [0.172, 5.523, 3.012], [10.28, 7.306, 7.697], [5.446, 8.419, 3.049], [1.576, 8.847, 8.41], [8.99, 9.317, 0.6], [0.356, 2.605, 10.208], [3.675, 0.156, 6.69], [10.894, 0.146, 0.205], [8.663, 7.814, 5.995], [2.331, 5.452, 4.891], [6.289, 5.894, 6.293], [5.217, 5.398, 3.595], [3.328, 10.123, 4.138], [5.069, 4.272, 0.858], [0.247, 0.201, 8.701], [8.109, 9.496, 3.56], [2.031, 7.761, 11.266], [3.197, 2.862, 5.764], [8.101, 1.101, 4.411], [1.909, 4.776, 0.54], [9.771, 6.602, 0.872], [9.288, 1.776, 7.122], [1.848, 10.017, 1.706], [4.395, 9.26, 0.41]]}}, "run_times": ["melt and quench on the learned potential PET-MAD-S 1.6 (with VASP's single points, to correct its pressure), 6 runs (98 to 101 atoms): 4,573 to 7,019 s each on 4 vCPUs (AMD EPYC).", "r²SCAN+rVV10 relaxation in VASP, 6 runs (98 to 101 atoms): 194 to 429 s each on 16 vCPUs (AMD EPYC, Intel Xeon).", "r²SCAN response to a field in VASP, 4 runs (98 to 101 atoms): 795 to 1,609 s each on 16 vCPUs (AMD EPYC).", "r²SCAN+rVV10 force constants in VASP, 4 runs (98 to 101 atoms): 431 to 676 s each on 16 vCPUs (AMD EPYC, Intel Xeon).", "r²SCAN+rVV10 elastic constants in VASP, 6 runs (98 to 101 atoms): 704 to 1,877 s each on 16 vCPUs (AMD EPYC).", "HSE06 levels in VASP, 4 runs (98 to 101 atoms): 101 to 194 s each on 16 vCPUs (AMD EPYC, Intel Xeon).", "r²SCAN optical spectrum in VASP, 4 runs (98 to 101 atoms): 331 to 702 s each on 16 vCPUs (AMD EPYC, Intel Xeon).", "r²SCAN response to a field in VASP (again, by damped steps, as the Born charges had missed their sum rule), 3 runs (98 to 100 atoms): 1,915 to 2,421 s each on 16 vCPUs (AMD EPYC)."]}